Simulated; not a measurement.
{"formula": "MnInZrSe3", "space_group": "Cmcm", "property": "altermagnetism and spin splitting", "method": {"name": "r²SCAN", "program": "dft", "known_error": "Its classing of a given order agreed with a second analysis for all 137 antiferromagnets in our tests, so it is as sure as the calculated order and structure."}, "notes": ["These values belong to the calculated collinear order, which may well not be the real one, and another order would have others.", "The remaining notes are on the crystal's structure and ground state.", "Without a U, r²SCAN can turn an insulating sulfide or selenide with moments into a metal, as r²SCAN did GaV₄S₈ in our tests, though most such metals had no gap in HSE06 either.", "r²SCAN can give a metal moments that are too large, or that the real one lacks, and can choose the wrong order."], "caution": "The crystal's structure or ground state is in some doubt; see the notes after the results.", "values": {"is_altermagnet": false, "largest_spin_moment_within_a_sphere_μB": 3.91}, "structure": {"cell": {"a": 3.897, "b": 14.374, "c": 10.391}, "sites": [["Mn", "4c", 0, 0.4501, 0.25], ["In", "4c", 0, 0.7435, 0.25], ["Zr", "4a", 0, 0, 0], ["Se", "4c", 0, 0.0623, 0.25], ["Se", "8f", 0, 0.3683, 0.0413]], "relaxed_in": "r²SCAN", "starting_structure": "a calculated one from the Alexandria database"}, "ground_state": {"method": "r²SCAN", "program": "dft", "energy_above_hull_meV_per_atom": 77, "magnetic_order": "antiferromagnetic", "kind_of_order_is_decided_in_this_method": false}, "notes_on_the_results": {"notes": ["In the calculated order, spins are parallel out to 6.65 Å, and opposed in all of the Mn–Mn pairs at 7.45 Å and in none at 7.79 Å. The real crystal's pattern can be another.", "It isn't an altermagnet, since a translation takes one spin's atoms to the other's, which makes the two spins' bands the same at every k-point. None of the orders that were searched is one.", "The remaining notes are on the crystal's structure and ground state.", "The magnetic order is undecided, since the lowest states are too close to rank with confidence."]}}